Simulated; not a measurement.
{"formula": "K2LiAlP2", "space_group": "Ibam", "property": "point defect", "of": {"defect": "interstitial P"}, "method": {"name": "HSE06 supercell at one k-point, with the atoms held where r²SCAN left them after a search in PBEsol, and corrected for its size", "program": "VASP 6.6.1, with our DFT code for the band gap and the permittivities, and pydefect 0.10.1 for the correction", "known_error": "This sort of defect wasn't checked systematically, but donors' levels deeper than 0.1 eV were 0.3 eV from measured ones on average, and anion vacancies' 0.5 eV; it binds localised holes less deeply than our study in r²SCAN, by up to 2 eV in the widest gaps."}, "notes": ["Charges from +3 to −3 were calculated, in a supercell of 60 atoms whose images lie 12.1 Å apart. There, at one mean-value k-point, away from Γ, VASP relaxed 25 defect structures with PBEsol, and then, with r²SCAN, the best at each charge that the defect held. A relaxation stops, often at its first step in the second functional, once it is predicted to gain under 4 meV more in the first or 8 meV in the second, and that gain is counted. One that runs out of steps may have up to 50 meV left. The size correction (after Kumagai and Oba) uses a static permittivity of 8.3 to 11.1 by axis.", "Each charge's spin was chosen at a k-point that splits degenerate levels, and in PBEsol unless another came close there, so a higher one may be the true one. Only its likeliest places were calculated, so a lower one may have been missed. Only the nearest neighbours are listed, so longer bonds may be left out.", "The remaining notes are on the crystal's structure and ground state.", "The gap in r²SCAN is typically 20 to 30% too narrow, by our tests."], "caution": "Some of these results are doubtful; see the notes after them.", "structure": {"cell": {"a": 6.145, "b": 14.741, "c": 6.092}, "sites": [["K", "8j", 0.2265, 0.1741, 0], ["Li", "4a", 0, 0, 0.25], ["Al", "4b", 0.5, 0, 0.25], ["P", "8j", 0.2207, 0.4114, 0]], "relaxed_in": "r²SCAN", "starting_structure": "a calculated one from the Materials Project"}, "values": {"host_band_gap_eV": 2.64, "stable_charges": [1, 0, -1], "transition_levels": [{"charges": "+1/0", "above_valence_band_eV": 1.08, "below_conduction_band_eV": 1.57}, {"charges": "0/-1", "above_valence_band_eV": 1.14, "below_conduction_band_eV": 1.5}]}, "ground_state": {"method": "r²SCAN", "program": "our DFT code", "energy_above_hull_meV_per_atom": 0, "magnetic_order": "none"}, "notes_on_the_results": {"notes": ["VASP then ran HSE06 on five of the defect's structures and on the perfect cell, with the atoms held. Those are the states that were stable in r²SCAN or might become so, and the hybrid hasn't tested any other charge. The valence-band top is the perfect cell's highest level, moved by r²SCAN's step from its k-point to the true top, and the gap of 2.6 eV is HSE06's by our DFT code.", "As the Fermi level rises through the gap, the defect's charge goes from +1 to 0, then −1. (+1/0) lies 1.08 eV above the valence-band top and 1.57 eV below the conduction-band bottom. (0/−1) lies 1.14 eV above the valence-band top and 1.50 eV below the conduction-band bottom.", "Counting from the valence-band top, the study from r²SCAN's energies, in the same gap, has (+2/+1) at 0.03 eV; (+1/0) unsettled at 0.84 eV; (0/−1) at 1.34 eV. That study's energy at a charge of 0 isn't plain r²SCAN's, whose self-interaction tends to spread a carrier. The trapped hole's energy is taken from its orbital, as calculated in the same structure without that carrier.", "At a charge of −1, it has 1 P at 2.10 Å, and one P atom has moved 0.8 Å away from it. At a charge of 0, with one unpaired electron and 66% of the atoms' spin on two P, it has 1 P at 2.06 Å. At a charge of +1, it has 2 P at 2.27 Å and 1 Al at 2.69 Å, and 2 K atoms have moved 0.7 Å away from it.", "With self-interaction taken out, the study in r²SCAN traps a hole 1.34 eV from the valence-band top, at a charge of 0. Methods can differ by half an eV or more on such a carrier, even on one structure.", "The charge 0 is stable by only 0.03 eV, which is within this method's error, so it may not be stable at all. HSE06 often makes so wide a gap too narrow, by a few tenths of an eV or, in the widest, by over 2 eV, so levels may lie further from one edge or both than is given, and one just inside the true gap may be missed."]}, "run_times": {"this_property": ["Our DFT code, r²SCAN single point (12 atoms, 32 k-points): 4 s on 4 vCPUs (AMD EPYC).", "Our DFT code, HSE06 single point with band energies (12 atoms, 32 k-points, bands at 8 k-points): 2.7 min on 16 vCPUs (Intel Xeon).", "Our DFT code, r²SCAN single point with band energies (12 atoms, 64 k-points, bands at 4 k-points): 10 s on 4 vCPUs (Intel Xeon).", "Our DFT code, r²SCAN DFPT Γ-point phonons, permittivity and Born charges with their ground state (12 atoms, 64 k-points, further k-points of its own for the field's response): 33 s on 4 vCPUs (AMD EPYC).", "pydefect, finite-size charge corrections, 36 runs: 2 to 3 s each on 4 vCPUs, summing to 95 s.", "Its runs, timed or not, include those on the perfect crystal, and the semilocal search for the defect's structures."]}}